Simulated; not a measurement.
{"formula": "La3SiO2N3", "space_group": "Fmm2", "property": "band gap", "method": {"name": "HSE06, without phonons or spin–orbit coupling, but for the values that name the coupling", "program": "dft", "known_error": "In our tests on 150 semiconductors to which it gave 1 to 4 eV, HSE06 missed the measured gap by 0.3 eV on average, and was up to about 1 eV too narrow in ionic ones."}, "notes": ["Coordinates of k are in the reciprocal axes of the conventional cell."], "structure": {"cell": {"a": 9.701, "b": 11.125, "c": 9.554}, "sites": [["La", "4a", 0, 0, 0], ["La", "4a", 0, 0, 0.3452], ["La", "8b", 0.25, 0.25, 0.417], ["La", "8d", 0.1783, 0, 0.6773], ["Si", "8c", 0, 0.2477, 0.1804], ["O", "8c", 0, 0.1543, 0.5406], ["O", "8d", 0.2424, 0, 0.4273], ["N", "8c", 0, 0.1511, 0.8174], ["N", "16e", 0.1403, 0.1514, 0.1787]], "relaxed_in": "r²SCAN", "starting_structure": "a calculated one from the Materials Project"}, "values": {"band_gap_eV": 2.45, "gap_type": "indirect", "valence_top_at": "zone-boundary point k = (1, 0, 0)", "conduction_bottom_at": "zone-boundary point k = (0, 0, 1)", "least_direct_gap_eV": 2.51, "least_direct_gap_at": "zone-boundary point k = (1, 0, 0)", "band_gap_with_spin_orbit_eV": 2.45}, "ground_state": {"method": "r²SCAN", "program": "dft", "energy_above_hull_meV_per_atom": 26, "band_gap_eV": 1.83, "magnetic_order": "none"}, "notes_on_the_results": {"notes": ["Spin–orbit coupling doesn't change the gap in r²SCAN on this structure, and so is taken not to change HSE06's."]}, "run_times": {"this_property": ["HSE06 single point (18 atoms, 32 k-points): 21 s on 16 vCPUs (AMD EPYC).", "r²SCAN+SOC single point with band energies (18 atoms, 32 k-points, with a search for the band edges over many further k-points): 52 s on 16 vCPUs (AMD EPYC).", "Together these used 19 vCPU-minutes.", "Of these, the runs added for a study of the band edges with spin–orbit coupling (methods run: r²SCAN+SOC) used 14 vCPU-minutes.", "A calculation may also rest on runs that weren't added for it."]}}